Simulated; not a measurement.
{"formula": "C18H18ClNOS", "space_group": "P-1", "property": "effective masses", "method": {"name": "r²SCAN+rVV10 without spin–orbit coupling or phonons, as the bare bands' conductivity masses, averaged over each edge's carriers at 300 K", "program": "The DFT code and BoltzTraP2 26.3.1"}, "notes": ["A carrier's mass is the harmonic mean over directions.", "The distance to the next band is the least at one k-point, among the states within 0.1 eV of the edge.", "A density-of-states mass gives the effective density of states at 300 K, and can lie under the conductivity mass where a band isn't parabolic.", "Values are capped at 50 mₑ. A heavier mass is only rough, and the interpolation's noise can make it far too light.", "Coordinates of k are in the reciprocal axes of the conventional cell.", "The remaining notes are on the crystal's structure and ground state.", "In a crystal of molecules, the gap in r²SCAN+rVV10 was typically 35 to 45% narrower than by G₀W₀ in our tests."], "structure": {"cell": {"a": 6.149, "b": 8.078, "c": 16.432, "alpha": 76.35, "beta": 84.17, "gamma": 78.36}, "sites": [["C", "2i", 0.0082, 0.2754, 0.4142], ["C", "2i", 0.0529, 0.652, 0.802], ["C", "2i", 0.0802, 0.9794, 0.6274], ["C", "2i", 0.0783, 0.6923, 0.9425], ["C", "2i", 0.1471, 0.2311, 0.0575], ["C", "2i", 0.1741, 0.6328, 0.8718], ["C", "2i", 0.1698, 0.2676, 0.1978], ["C", "2i", 0.1861, 0.3247, 0.3611], ["C", "2i", 0.2117, 0.6793, 0.016], ["C", "2i", 0.2705, 0.2109, 0.1264], ["C", "2i", 0.2725, 0.4633, 0.383], ["C", "2i", 0.267, 0.2882, 0.6981], ["C", "2i", 0.3063, 0.8485, 0.5199], ["C", "2i", 0.3209, 0.2172, 0.7807], ["C", "2i", 0.3692, 0.6366, 0.2384], ["C", "2i", 0.4177, 0.5669, 0.3221], ["C", "2i", 0.4022, 0.392, 0.6463], ["C", "2i", 0.4966, 0.7481, 0.1871], ["H", "2i", 0.0463, 0.6432, 0.5408], ["H", "2i", 0.0804, 0.1047, 0.5837], ["H", "2i", 0.0765, 0.017, 0.3355], ["H", "2i", 0.1333, 0.6064, 0.7475], ["H", "2i", 0.197, 0.8067, 0.0303], ["H", "2i", 0.1213, 0.2627, 0.6749], ["H", "2i", 0.2179, 0.9546, 0.6683], ["H", "2i", 0.2262, 0.1858, 0.0026], ["H", "2i", 0.2282, 0.6072, 0.2135], ["H", "2i", 0.1518, 0.594, 0.0722], ["H", "2i", 0.2901, 0.9738, 0.4754], ["H", "2i", 0.3488, 0.5732, 0.8699], ["H", "2i", 0.3217, 0.745, 0.4864], ["H", "2i", 0.3874, 0.6294, 1.0034], ["H", "2i", 0.3675, 0.4425, 0.5808], ["H", "2i", 0.445, 0.1505, 0.1255], ["H", "2i", 0.4558, 0.8306, 0.5541], ["H", "2i", 0.4559, 0.8068, 0.1229], ["O", "2i", 0.2328, 0.4985, 0.4531], ["N", "2i", 0.1124, 0.8465, 0.5789], ["S", "2i", 0.3379, 0.2218, 0.2846], ["Cl", "2i", 0.1586, 0.0791, 0.8438]], "relaxed_in": "r²SCAN+rVV10", "starting_structure": "a measured one from the Crystallography Open Database"}, "values": {"electron_mass_mₑ": 11, "electron_masses_by_direction_mₑ": {"at 4° from a": 4.8, "at 9° from the normal to the ac plane": 16, "at 4° from the normal to the ab plane": "over 50"}, "electron_density_of_states_mass_mₑ": 6.1, "effective_density_of_conduction_states_at_300_K_per_cm3": 3.8e+20, "conduction_bottom_at": "zone-boundary point k = (0.5, 0.5, 0)", "distance_to_the_next_conduction_band_eV": 0.12, "hole_mass_mₑ": 18, "hole_masses_by_direction_mₑ": {"at 20° from [110]": 11, "at 17° from the normal to the ab plane": 18, "at 17° from the normal to the bc plane": "over 50"}, "hole_density_of_states_mass_mₑ": 10, "effective_density_of_valence_states_at_300_K_per_cm3": 8.5e+20, "valence_top_at": "near k = (−0.33, 0.39, 0.08)", "distance_to_the_next_valence_band_eV": 0.09}, "ground_state": {"method": "r²SCAN+rVV10", "program": "dft", "energy_above_hull_meV_per_atom": 209, "magnetic_order": "none"}, "notes_on_the_results": {"notes": ["Electrons, whose edge lies at the zone-boundary point k = (0.5, 0.5, 0): 4.84 mₑ at 4° from a, 15.8 at 9° from the normal to the ac plane and 88 at 4° from the normal to the ab plane, with a harmonic mean of 10.7. Their density-of-states mass, with all bands and valleys, is 6.11 mₑ. At the edge's own wavevector, the next band lies 0.20 eV higher. Among the states within 0.1 eV of the edge, that vertical distance falls to about 0.12 eV.", "The valence band comes within 0.02 eV of its top at the zone-boundary point k = (0.5, 0.5, 0) too.", "Holes, whose edge lies at a point near k = (−0.33, 0.39, 0.08): 10.8 mₑ at 20° from [110], 18.4 at 17° from the normal to the ab plane and 57 at 17° from the normal to the bc plane, with a harmonic mean of 18.3. Their band comes within 0.02 eV of that edge at the zone-boundary point k = (0.5, 0.5, 0), where the gap counts as direct. Their density-of-states mass, with all bands and valleys, is 10.5 mₑ. At the edge's own wavevector, the next band lies 0.17 eV lower. Among the states within 0.1 eV of the edge, that vertical distance falls to about 0.09 eV.", "The remaining notes are on the crystal's structure and ground state.", "Its volume ends 8% smaller than in the measured structure from which it began. The calculation leaves out thermal and zero-point expansion."], "on_the_method": {"known_error": "We have no test on crystals of molecules or on bands as narrow as its electrons' and holes', whose masses depend strongly on the functional, and whose real carriers often hop as small polarons."}}, "run_times": {"this_property": ["r²SCAN+rVV10 single point with band energies, 5 runs (80 atoms, 18 k-points): from 21 s (bands at 1 k-point) to 2.6 min (bands at 320 k-points) on 16 vCPUs, summing to 6.2 min.", "BoltzTraP2, band interpolation and Boltzmann transport (80 atoms, 4 bands, 160 irreducible k-points): 2 s on 4 vCPUs (Intel Xeon).", "Together these used 99 vCPU-minutes."]}}